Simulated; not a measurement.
{"fragment": "N(CH3)2", "formula": "C2H6N", "covered_by": "N(CH3)2*, 3 in the cell, or 2.4 a nm²", "face": "tetragonal MoSi₂(112)", "about": "Part of a network of reactions for the thermal atomic layer deposition of MoSi2 on itself. The slab was cut from the crystal at rev-vdW-DF2's lattice (a = 3.215, c = 7.867 Å), and is 8.3 Å thick, with its lowest 57% of atoms held and Si outermost. In rev-vdW-DF2 it had the lowest surface energy of 19 endings of 9 low-index faces that aren't polar, each in its smallest cell, at chemical potentials midway between those of the film's equilibria with its two neighbouring solids. In rev-vdW-DF2's tests of this slab with Cl, CO and an adatom, a finer k-mesh than the energies' moved an energy of adsorption by up to 0.02 eV (1.8%), a wider cell (where the site was the same) by 0.03 eV (2.3%), and more held layers by 0.09 eV (7.4%), where the percentages are of those energies' mean size. Its outer atoms shift off their symmetric places, in patterns that lie within 0.02 eV a cell of one another. The film is taken to be this form of the crystal, though it may grow in another, or be amorphous.", "method": "Plane-wave PAW DFT in our DFT code. rev-vdW-DF2 made the structures and vibrations, from starts that learned potentials proposed, and r²SCAN+rVV10, optB88-vdW and RPBE are single points on those structures. optB88-vdW is close kin to rev-vdW-DF2, so their agreement shows little. RPBE has no dispersion, so it binds large fragments too weakly, to the slab and to each other. A star marks what is adsorbed. Energies are electronic, with no zero-point energy unless they say so. PET-MAD ran with D3 dispersion. The slab is Mo24Si60, with its lowest 48 atoms held, in a cell of 1.24 nm² by 25 Å, with a dipole correction. Its k-mesh is 2×2 shifted for structures and 3×3 for energies, which are extrapolated from a Gaussian smearing of 0.2 eV. Each energy had a search for lower electronic states. rev-vdW-DF2's also tested for a magnet, and the other methods have spin only where it found one. In a bond or a structure the slab's atoms are marked (s) and the layer's (l), and z is from the slab's highest atom under the layer alone. Atoms count as bonded within 1.22 times the sum of their covalent radii plus 0.1 Å, and hollows of different stacking aren't told apart. Wavenumbers are with the slab held still, so by the reduced mass the stretch of a bond to one of its atoms is too low, by up to about half where that atom is much the lighter. The layer is held still too, so the stretch of a heavy atom's bond to one of its light atoms can be several times too low. The layer's copies are spectators, and whatever the equation names is added to them. Every structure has that same count, which stay whole on the slab but are arranged anew, and its energy is taken against the layer alone, as its own search arranged it, which needn't be the lowest way. What is added can squeeze the spectators into the rest of a small cell, which can cost more than on a wide face at this coverage. Only a metal atom that is added, bare or in a complex, may bond to spectators, and not if one of its ligands is their like. Any other bond to one counts as another species, and so as another step. Whether such a layer would form, or last at a process's temperature, isn't tested here.", "the_layer_alone_in_rev-vdW-DF2": {"copies_by_their_bonds": {"N to 1 Si": 3}}, "known_errors": ["Against 9 binding energies of H, O and small molecules on Ru, Rh and Ir, derived from measurements, the mean absolute error was 0.33 eV (29% of the mean size) in rev-vdW-DF2, 0.49 (43%) in r²SCAN+rVV10, 0.33 (29%) in optB88-vdW and 0.29 (25%) in RPBE. In rev-vdW-DF2, all of them were too strong. RPBE's error is mostly that of NH₃ and two alkanes, which it binds too weakly or not at all. In rev-vdW-DF2, 7 differences between them of over 0.2 eV (0.61 on average) were 25% off, and 100% had the right sign. So rev-vdW-DF2 missed our pass mark (0.2 eV and 25%, with differences under 50% off and 85% right in sign). Trends between faces are barely tested. No measured case had a halogen, a precursor or a large ligand, or was on Mo or a compound.", "That check is of clean faces. Among spectators only two values were checked, water's binding among O on Ru and CO's barrier to burning among O on Rh (with 0.44 of a layer, against the measured 0.5), and the mean absolute error was 0.18 eV (20% of the mean size) in rev-vdW-DF2, 0.33 (37%) in r²SCAN+rVV10, 0.18 (21%) in optB88-vdW and 0.27 (30%) in RPBE. These are too few for a pass.", "A lower arrangement may exist. A fragment that is no step's reactant has seldom had such a start.", "Of 161 random states and tops on covered faces, a search twice as long from another seed found one lower by over 0.1 eV for 29 (18%), by 1.12 eV at most, and only a higher one for 25. It found one for 1 of the 2 that had none.", "In 14 random cases with no spin in the narrower cells, VASP's r²SCAN+rVV10 gave the saddles' heights over their two ends within 0.008 eV of this program's on average (1.0% of their mean size), and 0.04 eV at worst."], "search": "The learned potential PET-MAD relaxed 56 starts, and then 32 changes to the lowest. Some were set aside, as it broke up (1 start). Another learned potential relaxed the lowest again. DFT relaxed 6 of the proposed structures.", "reaction": "2 CH4(g) + NH3(g) → N(CH3)2* + 2.5 H2(g)", "its_energy_eV": {"covered": {"rev-vdW-DF2": 0.81, "r²SCAN+rVV10": 1.01, "optB88-vdW": 0.68, "RPBE": 1.99, "range": "1.31 eV, 117% of their mean size (0.33 eV without RPBE)", "signs": "agree"}, "clean": {"rev-vdW-DF2": 0.63, "r²SCAN+rVV10": 0.79, "optB88-vdW": 0.54, "RPBE": 1.52}}, "rise_from_the_clean_face_eV": {"rev-vdW-DF2": 0.18, "r²SCAN+rVV10": 0.22, "optB88-vdW": 0.14, "RPBE": 0.47, "range": "0.33 eV, 131% of their mean size (0.08 eV without RPBE)", "signs": "agree"}, "in_rev-vdW-DF2": {"bonded": "N to 1 Si", "bonded_on_the_clean_face": "N to 1 Si", "bonds_to_the_slab_Å": {"N5–Si(s)": [1.75]}, "own_bonds_Å": {"C1–H2": 1.11, "C1–H3": 1.1, "C1–H4": 1.1, "C1–N5": 1.46, "N5–C6": 1.45, "C6–H7": 1.11, "C6–H8": 1.1, "C6–H9": 1.1}, "bader_charge_e": -0.76, "bader_charges_e": {"C1": 0.34, "H2": -0.02, "H3": -0.01, "H4": 0.02, "N5": -1.41, "C6": 0.34, "H7": -0.01, "H8": -0.01, "H9": 0.01}, "work_function_eV": {"the_layer_alone": 3.9, "with_it": 3.81}, "to_the_nearest_spectators_Å": ["H4–H(l) 2.53", "C1–H(l) 2.92", "H2–H(l) 3.35"], "structure_Å": "C1 0.00 0.00 2.35; H2 -1.08 0.25 2.37; H3 0.37 0.00 3.39; H4 0.52 0.79 1.79; N5 0.24 -1.29 1.73; C6 -0.42 -2.37 2.45; H7 -1.52 -2.26 2.45; H8 -0.07 -2.39 3.50; H9 -0.19 -3.35 1.99; Si(s) 0.49 -1.35 0.00; H(l) -0.36 3.16 1.95; H(l) 2.89 -0.08 1.95; H(l) -4.35 -0.36 2.80"}, "run_times": ["a search for a fragment's layers with the learned potential PET-MAD (165 atoms): 3,953 s on 16 vCPUs (AMD EPYC).", "anneals by molecular dynamics, and relaxations with a learned potential, and not DFT, 2 runs (111 to 120 atoms): 122 to 123 s each on one shared H100.", "relaxations with a learned potential, and not DFT, 3 runs (111 to 120 atoms): 2 to 3 s each on one shared H100.", "rev-vdW-DF2 relaxation of a slab in our DFT code, 15 runs (111 to 120 atoms): 62 to 414 s each on 16 vCPUs (AMD EPYC, Intel Xeon).", "rev-vdW-DF2 single point on a slab in our DFT code, with a search for lower electronic states, 3 runs (111 to 120 atoms): 75 to 420 s each on 16 vCPUs (AMD EPYC, Intel Xeon).", "a search for a fragment's poses with the learned potential PET-MAD (93 atoms): 737 s on 16 vCPUs (AMD EPYC).", "a search for a fragment's poses among spectators with the learned potential PET-MAD (120 atoms): 367 s on 16 vCPUs (Intel Xeon).", "r²SCAN+rVV10 single point on a slab in our DFT code, with a search for lower electronic states, 2 runs (111 to 120 atoms): 168 to 180 s each on 16 vCPUs (AMD EPYC).", "optB88-vdW single point on a slab in our DFT code, with a search for lower electronic states, 2 runs (111 to 120 atoms): 63 to 75 s each on 16 vCPUs (AMD EPYC).", "RPBE single point on a slab in our DFT code, with a search for lower electronic states, 2 runs (111 to 120 atoms): 40 to 44 s each on 16 vCPUs (AMD EPYC).", "rev-vdW-DF2 force constants of an adsorbate by finite differences in our DFT code, 2 runs (120 atoms): 827 to 905 s each on 16 vCPUs (Intel Xeon)."]}